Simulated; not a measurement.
{"formula": "Ca2LaCu4Ga2", "space_group": "C2/m", "property": "orbital make-up of the electronic states", "method": {"name": "r²SCAN, with Löwdin's projections of the states", "program": "our DFT code", "known_error": "In our tests on 61 crystals, our DFT code and VASP agreed within 0.05 eV on a centre and 1 point on a share nine times in ten, but another choice of orbitals often changes a share by 10 to 60% of itself, and typically moves a centre by 0.1 eV, or by 0.3 for an early metal's d and 0.7 for a metal's p."}, "notes": ["Our DFT code projects the states on free atoms' orbitals, made orthogonal by Löwdin's method, and our own script averages over energy, so counts and shares are approximate.", "A shell's centre is the mean energy of the middle 80% of its filled states, over all its element's atoms, and its marks are the means around their 10% and 90% points. Its count includes its share of the bonds, so a formally empty shell has one too.", "Energies are from the Fermi level, and states are counted down to −12 eV, or −17 for La 5d, Ga 4s and Ga 4p. A shell may have gaps between its marks, so its centre is a mean and needn't be a level. Weight in a distant band can pull a mark far out, and the centre too.", "Densities of states are of both spins, and are converged to about 5%, except beside narrow peaks and in dips. Those at the Fermi level are averaged over about 0.1 eV, so beside a steep edge they take in its tail.", "The rest of the states lies in shells that aren't named, such as most elements' outer s, or in no orbital, as between the atoms. Most metals' empty p shells aren't projected on, so their neighbours' counts and shares take in part of that weight.", "The empty d shell of Ca is projected on for the shares, and not for the counts.", "The d shells of Ca and La are wide enough to take in part of the neighbours' states, so their weight in the filled states and at the Fermi level can be too high.", "The f shell of La is empty in the free atom, so its count is mixed in from other states, and its weight in the filled states and at the Fermi level depends much on the projection."], "values": {"filled_shells": {"La 5d": {"electrons_per_atom": 2.2, "centre_eV": -2.08, "lower_mark_eV": -6.0, "upper_mark_eV": -0.2}, "La 4f": {"electrons_per_atom": 0.2, "centre_eV": -1.82, "lower_mark_eV": -4.3, "upper_mark_eV": -0.2}, "Cu 3d": {"electrons_per_atom": 9.7, "centre_eV": -3.25, "lower_mark_eV": -4.0, "upper_mark_eV": -2.5}, "Ga 4s": {"electrons_per_atom": 1.4, "centre_eV": -6.49, "lower_mark_eV": -8.2, "upper_mark_eV": -1.9}, "Ga 4p": {"electrons_per_atom": 3.1, "centre_eV": -2.28, "lower_mark_eV": -4.9, "upper_mark_eV": -0.3}}, "states_at_the_fermi_level_per_eV_per_atom": 0.52, "mean_states_per_eV_per_atom_in_ranges_from_the_fermi_level": {"−1.5 to 0 eV": 0.49, "−0.3 to 0 eV": 0.57, "0 to 0.3 eV": 0.55, "0 to 1.5 eV": 0.58}, "shares_at_the_fermi_level_percent": {"Ga 4p": 27, "La 5d": 26, "Ca 3d": 18, "Cu 3d": 9, "La 4f": 2, "Ga 4s": 1, "the rest": 17}, "states_at_the_fermi_level_per_eV_per_atom_of_its_element": {"Ca 3d": 0.42, "La 5d": 1.22, "La 4f": 0.081, "Cu 3d": 0.1, "Ga 4s": 0.031, "Ga 4p": 0.64}}, "structure": {"cell": {"a": 10.437, "b": 4.246, "c": 8.318, "beta": 101.56}, "sites": [["Ca", "4i", 0.3744, 0, 0.6134], ["La", "2a", 0, 0, 0], ["Cu", "4i", 0.0825, 0, 0.637], ["Cu", "4i", 0.2614, 0, 0.9141], ["Ga", "4i", 0.3243, 0, 0.2211]], "relaxed_in": "r²SCAN", "starting_structure": "a calculated one from the Open Quantum Materials Database"}, "ground_state": {"method": "r²SCAN", "program": "our DFT code", "energy_above_hull_meV_per_atom": 29, "magnetic_order": "none"}, "notes_on_the_results": {"notes": ["Within 1.5 eV of the Fermi level the density of states, per eV and atom and averaged over about 0.1 eV, is highest (0.64) at +0.95 eV. Within 1.5 eV of the Fermi level it is lowest (0.39) at −1.25 eV."]}, "run_times": {"this_property": ["Our DFT code, r²SCAN single point with density of states, 2 runs (9 atoms, 405 k-points, 2,312-point k-mesh for the density of states): 57 to 58 s each on 16 vCPUs (AMD EPYC).", "Of these, the runs added for the analysis of the shells (methods run: r²SCAN) used 15 vCPU-minutes.", "Of these, the runs added for the analysis of the Fermi level (methods run: r²SCAN) used 15 vCPU-minutes.", "A calculation may also rest on runs that weren't added for it."]}}